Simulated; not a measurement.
{"formula": "RbIn3S5", "space_group": "P2/m", "property": "band gap under pressure", "method": {"name": "r²SCAN+rVV10, from cells of slightly less and more volume with the shape and atoms relaxed, at 0 K", "program": "dft", "known_error": "In our tests of r²SCAN on nine mostly stiff crystals without moments, the gap's dE/d ln V was on average 1.0 eV from the measured one and its dE/dP 7 meV per GPa, though a soft crystal's error per GPa can be many times that."}, "notes": ["The remaining notes are on the crystal's structure and ground state.", "The gap in r²SCAN+rVV10 is typically 20 to 30% too narrow, by our tests."], "caution": "Some of these results are doubtful; see the notes after them.", "values": {"gap_slope_with_pressure_meV_per_GPa": null, "gap_slope_with_log_volume_eV": null, "least_direct_gap_slope_with_log_volume_eV": null, "hydrostatic_bulk_modulus_GPa": 42.4}, "structure": {"cell": {"a": 12.337, "b": 3.786, "c": 15.347, "beta": 112.49}, "sites": [["Rb", "1a", 0, 0, 0], ["Rb", "2n", 0.3628, 0.5, 0.5733], ["In", "1f", 0, 0.5, 0.5], ["In", "2m", 0.0202, 0, 0.7145], ["In", "2m", 0.3821, 0, 0.0697], ["In", "2n", 0.2778, 0.5, 0.273], ["In", "2n", 0.3251, 0.5, 0.8337], ["S", "1e", 0.5, 0.5, 0], ["S", "2m", 0.1188, 0, 0.4578], ["S", "2m", 0.2289, 0, 0.897], ["S", "2m", 0.3767, 0, 0.3735], ["S", "2m", 0.434, 0, 0.7812], ["S", "2n", 0.0586, 0.5, 0.2107], ["S", "2n", 0.1439, 0.5, 0.6782], ["S", "2n", 0.2667, 0.5, 0.1069]], "relaxed_in": "r²SCAN+rVV10", "starting_structure": "a calculated one from the Materials Project"}, "ground_state": {"method": "r²SCAN+rVV10", "program": "dft", "energy_above_hull_meV_per_atom": 0, "band_gap_eV": 1.59, "magnetic_order": "none"}, "notes_on_the_results": {"notes": ["With 2% less and more volume (steps of 0.02 in ln V), and the shape and atoms relaxed, the pressure changes by +0.90 and −0.80 GPa, which is a bulk modulus of 42.4 GPa. Each 1% of volume changes a by 0.44%, b by 0.26% and c by 0.39%, and the angles too.", "The r²SCAN+rVV10 gap changes by −73 meV when squeezed and by +29 meV when stretched. Those make no single slope. The squeezed side alone gives a dE/d ln V of 3.65 eV and the stretched side 1.45, and neither counts as a result.", "The least direct gap changes by −72 meV when squeezed and by +25 meV when stretched. Those make no single slope. The squeezed side alone gives a dE/d ln V of 3.61 eV and the stretched side 1.27, and neither counts as a result."]}, "run_times": {"this_property": ["r²SCAN+rVV10 relaxation in a fixed cell, 7 runs (27 atoms, 60 k-points): from 26 s (4 steps) to 53 s (5 steps) on 16 vCPUs, summing to 4.4 min.", "r²SCAN+rVV10 single point with band energies, 3 runs (27 atoms, 18 k-points): from 16 s (bands at 42 k-points) to 21 s (bands at 43 k-points) on 16 vCPUs (AMD EPYC), summing to 55 s.", "Together these used 85 vCPU-minutes."]}}